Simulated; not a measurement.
{"formula": "Sr2Nb2O7", "space_group": "Cmc2_1", "property": "formation and cohesive energy", "units": {"formation energy": "eV per atom", "cohesive energy": "eV per atom"}, "notes": ["The measured volume is a single paper's, mostly at room temperature, and other papers' can differ from it by 1 or 2%.", "These energies are for 0 K, without zero-point motion, and without spin–orbit coupling unless their method names it.", "The starting structure is a measured one from the Crystallography Open Database, with 22 atoms in the primitive cell.", "A method without structure_from relaxed the crystal itself. Its time sums all of its runs on this crystal, with any search of magnetic orders. A method with structure_from starts from that ground state, whose runs its time leaves out, and so does one with relaxed_again_from, which then relaxes the crystal by its own method. Runs on elements and free atoms, which many crystals share, are mostly left out too. Machines differ, so like runs' times can differ severalfold. K-points are counted before symmetry."], "calculated": {"the local density approximation": [{"method": "LDA", "program": "dft", "notes": ["Its PAW files were made for PBE, and in tests two programs' LDA formation energies typically differed by 0.01 eV per atom, and by 0.02 in oxides."], "values": {"formation energy": -3.283}, "volume_above_measured_percent": -2.2, "vCPU_hours": 0.17, "longest_run": "LDA single point with band energies (22 atoms, 40 k-points, bands at 10 k-points): 29 s on 4 vCPUs (AMD EPYC)"}], "GGAs": [{"method": "BLYP", "program": "dft", "values": {"formation energy": -3.096}, "volume_above_measured_percent": 8.7, "vCPU_hours": 0.2, "longest_run": "BLYP relaxation (22 atoms, 40 k-points, 9 steps): 57 s on 4 vCPUs (AMD EPYC)"}, {"method": "PBE", "program": "dft", "values": {"formation energy": -2.935}, "volume_above_measured_percent": 5.0, "vCPU_hours": 0.16, "longest_run": "PBE relaxation (22 atoms, 40 k-points, 9 steps): 52 s on 4 vCPUs (AMD EPYC)"}, {"method": "PBEsol", "program": "dft", "values": {"formation energy": -3.008}, "volume_above_measured_percent": 0.9, "vCPU_hours": 0.28, "longest_run": "PBEsol single point (22 atoms, 160 k-points): 46 s on 4 vCPUs (AMD EPYC)"}, {"method": "revPBE", "program": "dft", "values": {"formation energy": -2.783}, "volume_above_measured_percent": 8.0, "vCPU_hours": 0.23, "longest_run": "revPBE single point (22 atoms, 160 k-points): 66 s on 4 vCPUs (AMD EPYC)", "notes_on_the_results": {"notes": ["Its formation energy is from fcc Sr (space group Fm-3m, ferromagnetic in revPBE, unlike the real metal), bcc Nb (space group Im-3m) and O₂ molecules."]}}, {"method": "RPBE", "program": "dft", "values": {"formation energy": -2.773}, "volume_above_measured_percent": 9.1, "vCPU_hours": 0.22, "longest_run": "RPBE single point (22 atoms, 160 k-points): 65 s on 4 vCPUs (AMD EPYC)", "notes_on_the_results": {"notes": ["Its formation energy is from fcc Sr (space group Fm-3m, ferromagnetic in RPBE, unlike the real metal), bcc Nb (space group Im-3m) and O₂ molecules."]}}], "GGAs with dispersion forces": [{"method": "PBE+D3", "program": "dft", "values": {"formation energy": -2.983}, "volume_above_measured_percent": 2.1, "vCPU_hours": 0.14, "longest_run": "PBE+D3 single point with band energies (22 atoms, 40 k-points, bands at 10 k-points): 31 s on 4 vCPUs (AMD EPYC)"}, {"method": "revPBE+D3", "program": "dft", "values": {"formation energy": -2.876}, "volume_above_measured_percent": 2.2, "vCPU_hours": 0.19, "longest_run": "revPBE+D3 single point with band energies (22 atoms, 40 k-points, bands at 10 k-points): 33 s on 4 vCPUs (AMD EPYC)"}], "meta-GGAs": [{"method": "r²SCAN", "program": "dft", "values": {"formation energy": -3.201, "cohesive energy": 6.5}, "volume_above_measured_percent": 2.2, "vCPU_hours": 0.14, "longest_run": "r²SCAN single point with band energies (22 atoms, 40 k-points, bands at 62 k-points): 38 s on 4 vCPUs (Intel Xeon 6975P-C)", "notes_on_the_results": {"notes": ["Its formation energy is from fcc Sr (space group Fm-3m, ferromagnetic in r²SCAN, unlike the real metal; the moments lower it by about 8 meV per atom), bcc Nb (space group Im-3m) and O₂ molecules."]}}, {"method": "r²SCAN+D3", "program": "dft", "values": {"formation energy": -3.229}, "volume_above_measured_percent": 0.9, "vCPU_hours": 0.23, "longest_run": "r²SCAN+D3 single point with band energies (22 atoms, 40 k-points, bands at 10 k-points): 39 s on 4 vCPUs (AMD EPYC)", "notes_on_the_results": {"notes": ["Its formation energy is from fcc Sr (space group Fm-3m, ferromagnetic in r²SCAN+D3, unlike the real metal; the moments lower it by about 8 meV per atom), bcc Nb (space group Im-3m) and O₂ molecules."]}}, {"method": "r²SCAN+D4", "program": "dft", "values": {"formation energy": -3.244}, "volume_above_measured_percent": 1.4, "vCPU_hours": 0.25, "longest_run": "r²SCAN+D4 single point with band energies (22 atoms, 40 k-points, bands at 10 k-points): 26 s on 4 vCPUs (AMD EPYC)", "notes_on_the_results": {"notes": ["Its formation energy is from fcc Sr (space group Fm-3m, ferromagnetic in r²SCAN+D4, unlike the real metal; the moments lower it by about 8 meV per atom), bcc Nb (space group Im-3m) and O₂ molecules."]}}, {"method": "r²SCAN+rVV10", "program": "dft", "values": {"formation energy": -3.252, "cohesive energy": 6.65}, "volume_above_measured_percent": 0.8, "vCPU_hours": 0.21, "longest_run": "r²SCAN+rVV10 single point (22 atoms, 40 k-points, spin-polarised): 59 s on 4 vCPUs (Intel Xeon Platinum 8259CL)", "notes_on_the_results": {"notes": ["Its formation energy is from fcc Sr (space group Fm-3m, ferromagnetic in r²SCAN+rVV10, unlike the real metal; the moments lower it by about 8 meV per atom), bcc Nb (space group Im-3m) and O₂ molecules."]}}], "hybrid functionals": [{"method": "B3LYP", "program": "dft", "values": {"formation energy": -3.228}, "volume_above_measured_percent": 5.3, "vCPU_hours": 0.6, "longest_run": "B3LYP relaxation (22 atoms, 15 k-points, 8 steps): 53 s on 16 vCPUs (AMD EPYC)"}, {"method": "HSE06", "program": "dft", "values": {"formation energy": -3.029}, "volume_above_measured_percent": 2.1, "vCPU_hours": 0.84, "longest_run": "r²SCAN single point (22 atoms, 160 k-points): 93 s on 4 vCPUs (Intel Xeon Platinum 8259CL)", "notes_on_the_results": {"notes": ["Its formation energy is from fcc Sr (space group Fm-3m, ferromagnetic in the lowest state that our search found in HSE06, unlike the real metal; the moments lower it by about 5 meV per atom), bcc Nb (space group Im-3m) and O₂ molecules."]}}, {"method": "HSE06+D3", "program": "dft", "values": {"formation energy": -3.07}, "volume_above_measured_percent": -1.3, "vCPU_hours": 0.57, "longest_run": "r²SCAN+rVV10 single point (22 atoms, 40 k-points, spin-polarised): 59 s on 4 vCPUs (Intel Xeon Platinum 8259CL)", "notes_on_the_results": {"notes": ["Its formation energy is from fcc Sr (space group Fm-3m, ferromagnetic in the lowest state that our search found in HSE06+D3, unlike the real metal; the moments lower it by about 5 meV per atom), bcc Nb (space group Im-3m) and O₂ molecules."]}}, {"method": "HSEsol", "program": "dft", "values": {"formation energy": -3.11}, "volume_above_measured_percent": -0.5, "vCPU_hours": 1.8, "longest_run": "HSEsol relaxation (22 atoms, 15 k-points, 10 steps): 4.4 min on 16 vCPUs (AMD EPYC)", "notes_on_the_results": {"notes": ["Its formation energy is from fcc Sr (space group Fm-3m, ferromagnetic in the lowest state that our search found in HSEsol, unlike the real metal), bcc Nb (space group Im-3m) and O₂ molecules."]}}, {"method": "PBE0", "program": "dft", "values": {"formation energy": -3.055}, "volume_above_measured_percent": 2.1, "vCPU_hours": 0.65, "longest_run": "PBE0 relaxation (22 atoms, 15 k-points, 9 steps): 64 s on 16 vCPUs (AMD EPYC)"}, {"method": "r²SCAN0", "program": "dft", "values": {"formation energy": -3.231}, "volume_above_measured_percent": 0.7, "vCPU_hours": 0.55, "longest_run": "r²SCAN0 relaxation (22 atoms, 15 k-points, 6 steps): 38 s on 16 vCPUs (AMD EPYC)", "notes_on_the_results": {"notes": ["Its formation energy is from fcc Sr (space group Fm-3m, ferromagnetic in the lowest state that our search found in r²SCAN0, unlike the real metal), bcc Nb (space group Im-3m) and O₂ molecules."]}}, {"method": "r²SCANh", "program": "dft", "values": {"formation energy": -3.212}, "volume_above_measured_percent": 1.5, "vCPU_hours": 0.67, "longest_run": "r²SCAN single point (22 atoms, 160 k-points): 50 s on 16 vCPUs (Intel Xeon)", "notes_on_the_results": {"notes": ["Its formation energy is from fcc Sr (space group Fm-3m, ferromagnetic in the lowest state that our search found in r²SCANh, unlike the real metal; the moments lower it by about 15 meV per atom), bcc Nb (space group Im-3m) and O₂ molecules."]}}]}}